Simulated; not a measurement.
{"formula": "C2H7ClN4O4S", "space_group": "P-1", "property": "band gap under pressure", "method": {"name": "r²SCAN+rVV10, from cells of slightly less and more volume with the shape and atoms relaxed, at 0 K", "program": "dft", "known_error": "In our tests of r²SCAN on nine mostly stiff crystals without moments, the gap's dE/d ln V was on average 1.0 eV from the measured one and its dE/dP 7 meV per GPa, though a soft crystal's error per GPa can be many times that."}, "notes": ["Its molecules, chains or layers are only weakly bound to one another, so the modulus, and any slope per GPa, is rough.", "The remaining notes are on the crystal's structure and ground state.", "In a crystal of molecules, the gap in r²SCAN+rVV10 was typically 35 to 45% narrower than by G₀W₀ in our tests."], "caution": "Some of these results are doubtful; see the notes after them.", "values": {"gap_slope_with_pressure_meV_per_GPa": -60.3, "gap_slope_with_log_volume_eV": 0.86, "least_direct_gap_slope_with_log_volume_eV": 0.78, "hydrostatic_bulk_modulus_GPa": 14.3}, "structure": {"cell": {"a": 5.718, "b": 8.498, "c": 8.868, "alpha": 109.51, "beta": 92.93, "gamma": 105.52}, "sites": [["C", "2i", 0.0652, 0.2404, 0.1963], ["C", "2i", 0.2092, 0.5885, 0.6719], ["H", "2i", 0.0418, 0.4658, 0.1818], ["H", "2i", 0.0671, 0.0125, 0.2236], ["H", "2i", 0.1505, 0.8893, 0.6846], ["H", "2i", 0.1493, 0.3548, 0.7067], ["H", "2i", 0.3122, 0.3545, 0.0783], ["H", "2i", 0.3254, 0.1528, 0.0758], ["H", "2i", 0.3803, 0.403, 0.5934], ["O", "2i", 0.1442, 0.8104, 0.2596], ["O", "2i", 0.2812, 0.5951, 0.0711], ["O", "2i", 0.3759, 0.8825, 0.0666], ["O", "2i", 0.4318, 0.1693, 0.719], ["N", "2i", 0.0109, 0.8895, 0.7523], ["N", "2i", 0.0272, 0.6212, 0.7637], ["N", "2i", 0.2343, 0.2433, 0.0989], ["N", "2i", 0.2564, 0.4417, 0.6644], ["S", "2i", 0.3613, 0.7186, 0.5792], ["Cl", "2i", 0.3456, 0.7813, 0.1712]], "relaxed_in": "r²SCAN+rVV10", "starting_structure": "a measured one from the Crystallography Open Database"}, "ground_state": {"method": "r²SCAN+rVV10", "program": "dft", "energy_above_hull_meV_per_atom": 502, "band_gap_eV": 3.56, "magnetic_order": "none"}, "notes_on_the_results": {"notes": ["With 2% less and more volume (steps of 0.02 in ln V), and the shape and atoms relaxed, the pressure changes by +0.31 and −0.26 GPa, which is a bulk modulus of 14.3 GPa. Each 1% of volume changes a by 0.16%, b by 0.05% and c by 0.63%, and the angles too.", "The r²SCAN+rVV10 gap changes by −18 meV when squeezed and by +17 meV when stretched, so dE/d ln V is 0.86 eV and dE/dP is −60.3 meV per GPa.", "The least direct gap changes by −16 meV when squeezed and by +15 meV when stretched, so its dE/d ln V is 0.78 eV and its dE/dP is −54.6 meV per GPa.", "A slope of under 1 eV in the volume is within the method's error, so even its sign is unsure.", "The remaining notes are on the crystal's structure and ground state.", "Its volume ends 8% smaller than in the measured structure from which it began. The calculation leaves out thermal and zero-point expansion."]}, "run_times": {"this_property": ["r²SCAN+rVV10 relaxation in a fixed cell, 11 runs (38 atoms, 120 k-points): from 25 s (1 step) to 88 s (8 steps) on 16 vCPUs (Intel Xeon), summing to 11 min.", "r²SCAN+rVV10 single point with band energies, 3 runs (38 atoms, 36 k-points, bands at 77 k-points): 18 to 26 s each on 16 vCPUs (Intel Xeon), summing to 64 s.", "Together these used 3.2 vCPU-hours."]}}